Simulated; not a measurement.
{"series": "on several surfaces: first InMe₃ binds at X–H and loses Me as CH₄; and in this step H₂O replaces the grafted group's Me with OH, releasing CH₄", "what_changes": "the surface", "about": "These values are gathered from the members' own records, and the series may have further members that aren't given here. A pair of members is compared in the methods that have both. The methods disagree on it if two put it in opposite orders, each by more than any stated margin, and it's otherwise too close to tell if one is within that margin. Signs are counted likewise. A percentage is null where the mean size is within the margin. Agreement between methods doesn't show that they're right.", "quantities": [{"quantity": "the barrier from the lowest earlier minimum on the surface to the saddle, in eV", "methods_and_checks": ["Plane-wave PAW DFT on slabs in VASP 6.6.1, with no zero-point terms. A learned potential proposed the structures, r²SCAN+rVV10 converged them, and any other method is a single point on those. This sort of step missed our check against measurements. Against 4 measured apparent activation energies, of silanes with silica's OH and of water with Al–CH₃, with zero-point terms added, r²SCAN+rVV10 was off by 0.27 eV on average (31% of their mean size), and too low in 2. On the same structures the error was 0.26 eV (30%) in HSE06-D3(BJ), 0.28 eV (33%) in rev-vdW-DF2, 0.48 eV (56%) in RPBE. Of 5 differences over 0.3 eV between those cases, r²SCAN+rVV10 had the right sign in 3, and was off by 0.45 eV (55%) on average. One reference was measured in supercritical CO₂, and one is our slope through two measured rates. No barrier of a metal precursor, or on a nitride, was checked. As a rough test of energies, one molecule's ligand exchanges in r²SCAN+rVV10 released this share of a whole cycle's measured heat, which includes the film's condensation: 72% for Al₂O₃. These checks, and any counts of repeated searches, are from calculations in our DFT code, another code. On our DFT code's structures for 81 cases, VASP's barriers and energies differed from that code's by a mean 0.016 eV in r²SCAN+rVV10 (1.4% of their mean size), by 0.009 eV or less in HSE06-D3(BJ) and RPBE (under 1%), and by 0.031 eV in rev-vdW-DF2 (3%). In the 38 quickest of 64 cases that were repeated whole, r²SCAN+rVV10's values differed by a median 0.013 eV (1%). But three of those searches ended with another path or site, and had values up to fourfold, or 1.5 eV, apart. RPBE has no dispersion term, so can put a state that dispersion binds, as it does a large adsorbed molecule, far too high. The methods' agreement is therefore also counted without it."], "members": [{"member": "hydroxylated monoclinic HfO₂(-111), with 2.3 terminal OH and 2.3 bridging OH per nm²", "note": "Its own record lists a doubt. It counts from the gas bound at another site.", "r²SCAN+rVV10": 1.17, "HSE06-D3(BJ)": 1.26, "rev-vdW-DF2": 1.18, "RPBE": 1.13}, {"member": "hydroxylated α-Al₂O₃(0001), with 15.3 bridging OH per nm²", "r²SCAN+rVV10": 1.0, "HSE06-D3(BJ)": 1.08, "rev-vdW-DF2": 0.99, "RPBE": 0.99}], "agreement": {"margin": 0.03, "all methods but RPBE": {"on_each_member's_sign": {"agree": 2, "disagree": 0}, "on_each_pair's_order": {"agree": 1, "disagree": 0}}, "all methods": {"on_each_member's_sign": {"agree": 2, "disagree": 0}, "on_each_pair's_order": {"agree": 1, "disagree": 0}}, "HSE06-D3(BJ) against r²SCAN+rVV10": {"on_each_member's_sign": {"agree": 2, "disagree": 0}, "on_each_pair's_order": {"agree": 1, "disagree": 0}, "mean_difference": 0.085, "mean_absolute_difference_as_percent_of_the_mean_size": 7.8, "mean_absolute_difference_in_changes_between_members_as_percent_of_their_mean_size": 5.9}, "rev-vdW-DF2 against r²SCAN+rVV10": {"on_each_member's_sign": {"agree": 2, "disagree": 0}, "on_each_pair's_order": {"agree": 1, "disagree": 0}, "mean_difference": 0.0, "mean_absolute_difference_as_percent_of_the_mean_size": 0.9, "mean_absolute_difference_in_changes_between_members_as_percent_of_their_mean_size": 11.8}, "RPBE against r²SCAN+rVV10": {"on_each_member's_sign": {"agree": 2, "disagree": 0}, "on_each_pair's_order": {"agree": 1, "disagree": 0}, "mean_difference": -0.025, "mean_absolute_difference_as_percent_of_the_mean_size": 2.3, "mean_absolute_difference_in_changes_between_members_as_percent_of_their_mean_size": 17.6}}}, {"quantity": "the largest rise on the whole way from the reactants to the products, any desorption included, in eV", "methods_and_checks": ["Plane-wave PAW DFT on slabs in VASP 6.6.1, with no zero-point terms. A learned potential proposed the structures, r²SCAN+rVV10 converged them, and any other method is a single point on those. This sort of step missed our check against measurements. Against 4 measured apparent activation energies, of silanes with silica's OH and of water with Al–CH₃, with zero-point terms added, r²SCAN+rVV10 was off by 0.27 eV on average (31% of their mean size), and too low in 2. On the same structures the error was 0.26 eV (30%) in HSE06-D3(BJ), 0.28 eV (33%) in rev-vdW-DF2, 0.48 eV (56%) in RPBE. Of 5 differences over 0.3 eV between those cases, r²SCAN+rVV10 had the right sign in 3, and was off by 0.45 eV (55%) on average. One reference was measured in supercritical CO₂, and one is our slope through two measured rates. No barrier of a metal precursor, or on a nitride, was checked. As a rough test of energies, one molecule's ligand exchanges in r²SCAN+rVV10 released this share of a whole cycle's measured heat, which includes the film's condensation: 72% for Al₂O₃. These checks, and any counts of repeated searches, are from calculations in our DFT code, another code. On our DFT code's structures for 81 cases, VASP's barriers and energies differed from that code's by a mean 0.016 eV in r²SCAN+rVV10 (1.4% of their mean size), by 0.009 eV or less in HSE06-D3(BJ) and RPBE (under 1%), and by 0.031 eV in rev-vdW-DF2 (3%). In the 38 quickest of 64 cases that were repeated whole, r²SCAN+rVV10's values differed by a median 0.013 eV (1%). But three of those searches ended with another path or site, and had values up to fourfold, or 1.5 eV, apart. RPBE has no dispersion term, so can put a state that dispersion binds, as it does a large adsorbed molecule, far too high. The methods' agreement is therefore also counted without it."], "members": [{"member": "hydroxylated monoclinic HfO₂(-111), with 2.3 terminal OH and 2.3 bridging OH per nm²", "note": "Its own record lists a doubt. It counts from the gas bound at another site.", "r²SCAN+rVV10": 1.17, "HSE06-D3(BJ)": 1.26, "rev-vdW-DF2": 1.18, "RPBE": 1.13}, {"member": "hydroxylated α-Al₂O₃(0001), with 15.3 bridging OH per nm²", "r²SCAN+rVV10": 1.0, "HSE06-D3(BJ)": 1.08, "rev-vdW-DF2": 0.99, "RPBE": 0.99}], "agreement": {"margin": 0.03, "all methods but RPBE": {"on_each_member's_sign": {"agree": 2, "disagree": 0}, "on_each_pair's_order": {"agree": 1, "disagree": 0}}, "all methods": {"on_each_member's_sign": {"agree": 2, "disagree": 0}, "on_each_pair's_order": {"agree": 1, "disagree": 0}}, "HSE06-D3(BJ) against r²SCAN+rVV10": {"on_each_member's_sign": {"agree": 2, "disagree": 0}, "on_each_pair's_order": {"agree": 1, "disagree": 0}, "mean_difference": 0.085, "mean_absolute_difference_as_percent_of_the_mean_size": 7.8, "mean_absolute_difference_in_changes_between_members_as_percent_of_their_mean_size": 5.9}, "rev-vdW-DF2 against r²SCAN+rVV10": {"on_each_member's_sign": {"agree": 2, "disagree": 0}, "on_each_pair's_order": {"agree": 1, "disagree": 0}, "mean_difference": 0.0, "mean_absolute_difference_as_percent_of_the_mean_size": 0.9, "mean_absolute_difference_in_changes_between_members_as_percent_of_their_mean_size": 11.8}, "RPBE against r²SCAN+rVV10": {"on_each_member's_sign": {"agree": 2, "disagree": 0}, "on_each_pair's_order": {"agree": 1, "disagree": 0}, "mean_difference": -0.025, "mean_absolute_difference_as_percent_of_the_mean_size": 2.3, "mean_absolute_difference_in_changes_between_members_as_percent_of_their_mean_size": 17.6}}}, {"quantity": "the saddle's energy from the gas, in eV", "methods_and_checks": ["Plane-wave PAW DFT on slabs in VASP 6.6.1, with no zero-point terms. A learned potential proposed the structures, r²SCAN+rVV10 converged them, and any other method is a single point on those. This sort of step missed our check against measurements. Against 4 measured apparent activation energies, of silanes with silica's OH and of water with Al–CH₃, with zero-point terms added, r²SCAN+rVV10 was off by 0.27 eV on average (31% of their mean size), and too low in 2. On the same structures the error was 0.26 eV (30%) in HSE06-D3(BJ), 0.28 eV (33%) in rev-vdW-DF2, 0.48 eV (56%) in RPBE. Of 5 differences over 0.3 eV between those cases, r²SCAN+rVV10 had the right sign in 3, and was off by 0.45 eV (55%) on average. One reference was measured in supercritical CO₂, and one is our slope through two measured rates. No barrier of a metal precursor, or on a nitride, was checked. As a rough test of energies, one molecule's ligand exchanges in r²SCAN+rVV10 released this share of a whole cycle's measured heat, which includes the film's condensation: 72% for Al₂O₃. These checks, and any counts of repeated searches, are from calculations in our DFT code, another code. On our DFT code's structures for 81 cases, VASP's barriers and energies differed from that code's by a mean 0.016 eV in r²SCAN+rVV10 (1.4% of their mean size), by 0.009 eV or less in HSE06-D3(BJ) and RPBE (under 1%), and by 0.031 eV in rev-vdW-DF2 (3%). In the 38 quickest of 64 cases that were repeated whole, r²SCAN+rVV10's values differed by a median 0.013 eV (1%). But three of those searches ended with another path or site, and had values up to fourfold, or 1.5 eV, apart. RPBE has no dispersion term, so can put a state that dispersion binds, as it does a large adsorbed molecule, far too high. The methods' agreement is therefore also counted without it."], "members": [{"member": "hydroxylated monoclinic HfO₂(-111), with 2.3 terminal OH and 2.3 bridging OH per nm²", "note": "Its own record lists a doubt.", "r²SCAN+rVV10": -0.25, "HSE06-D3(BJ)": -0.05, "rev-vdW-DF2": -0.08, "RPBE": 0.44}, {"member": "hydroxylated α-Al₂O₃(0001), with 15.3 bridging OH per nm²", "r²SCAN+rVV10": 0.21, "HSE06-D3(BJ)": 0.4, "rev-vdW-DF2": 0.3, "RPBE": 0.71}], "agreement": {"margin": 0.03, "all methods but RPBE": {"on_each_member's_sign": {"agree": 2, "disagree": 0}, "on_each_pair's_order": {"agree": 1, "disagree": 0}}, "all methods": {"on_each_member's_sign": {"agree": 1, "disagree": 1}, "on_each_pair's_order": {"agree": 1, "disagree": 0}}, "HSE06-D3(BJ) against r²SCAN+rVV10": {"on_each_member's_sign": {"agree": 2, "disagree": 0}, "on_each_pair's_order": {"agree": 1, "disagree": 0}, "mean_difference": 0.195, "mean_absolute_difference_as_percent_of_the_mean_size": 84.8, "mean_absolute_difference_in_changes_between_members_as_percent_of_their_mean_size": 2.2}, "rev-vdW-DF2 against r²SCAN+rVV10": {"on_each_member's_sign": {"agree": 2, "disagree": 0}, "on_each_pair's_order": {"agree": 1, "disagree": 0}, "mean_difference": 0.13, "mean_absolute_difference_as_percent_of_the_mean_size": 56.5, "mean_absolute_difference_in_changes_between_members_as_percent_of_their_mean_size": 17.4}, "RPBE against r²SCAN+rVV10": {"on_each_member's_sign": {"agree": 1, "disagree": 1}, "on_each_pair's_order": {"agree": 1, "disagree": 0}, "mean_difference": 0.595, "mean_absolute_difference_as_percent_of_the_mean_size": 258.7, "mean_absolute_difference_in_changes_between_members_as_percent_of_their_mean_size": 41.3}}}, {"quantity": "the adsorption energy, in eV", "methods_and_checks": ["Plane-wave PAW DFT on slabs in VASP 6.6.1, with no zero-point terms. A learned potential proposed the structures, r²SCAN+rVV10 converged them, and any other method is a single point on those. This sort of step missed our check against measurements. Against 4 measured apparent activation energies, of silanes with silica's OH and of water with Al–CH₃, with zero-point terms added, r²SCAN+rVV10 was off by 0.27 eV on average (31% of their mean size), and too low in 2. On the same structures the error was 0.26 eV (30%) in HSE06-D3(BJ), 0.28 eV (33%) in rev-vdW-DF2, 0.48 eV (56%) in RPBE. Of 5 differences over 0.3 eV between those cases, r²SCAN+rVV10 had the right sign in 3, and was off by 0.45 eV (55%) on average. One reference was measured in supercritical CO₂, and one is our slope through two measured rates. No barrier of a metal precursor, or on a nitride, was checked. As a rough test of energies, one molecule's ligand exchanges in r²SCAN+rVV10 released this share of a whole cycle's measured heat, which includes the film's condensation: 72% for Al₂O₃. These checks, and any counts of repeated searches, are from calculations in our DFT code, another code. On our DFT code's structures for 81 cases, VASP's barriers and energies differed from that code's by a mean 0.016 eV in r²SCAN+rVV10 (1.4% of their mean size), by 0.009 eV or less in HSE06-D3(BJ) and RPBE (under 1%), and by 0.031 eV in rev-vdW-DF2 (3%). In the 38 quickest of 64 cases that were repeated whole, r²SCAN+rVV10's values differed by a median 0.013 eV (1%). But three of those searches ended with another path or site, and had values up to fourfold, or 1.5 eV, apart. RPBE has no dispersion term, so can put a state that dispersion binds, as it does a large adsorbed molecule, far too high. The methods' agreement is therefore also counted without it."], "members": [{"member": "hydroxylated monoclinic HfO₂(-111), with 2.3 terminal OH and 2.3 bridging OH per nm²", "note": "Its own record lists a doubt.", "r²SCAN+rVV10": -1.42, "HSE06-D3(BJ)": -1.31, "rev-vdW-DF2": -1.26, "RPBE": -0.69}, {"member": "hydroxylated α-Al₂O₃(0001), with 15.3 bridging OH per nm²", "r²SCAN+rVV10": -0.79, "HSE06-D3(BJ)": -0.68, "rev-vdW-DF2": -0.69, "RPBE": -0.28}], "agreement": {"margin": 0.03, "all methods but RPBE": {"on_each_member's_sign": {"agree": 2, "disagree": 0}, "on_each_pair's_order": {"agree": 1, "disagree": 0}}, "all methods": {"on_each_member's_sign": {"agree": 2, "disagree": 0}, "on_each_pair's_order": {"agree": 1, "disagree": 0}}, "HSE06-D3(BJ) against r²SCAN+rVV10": {"on_each_member's_sign": {"agree": 2, "disagree": 0}, "on_each_pair's_order": {"agree": 1, "disagree": 0}, "mean_difference": 0.11, "mean_absolute_difference_as_percent_of_the_mean_size": 10.0, "mean_absolute_difference_in_changes_between_members_as_percent_of_their_mean_size": 0.0}, "rev-vdW-DF2 against r²SCAN+rVV10": {"on_each_member's_sign": {"agree": 2, "disagree": 0}, "on_each_pair's_order": {"agree": 1, "disagree": 0}, "mean_difference": 0.13, "mean_absolute_difference_as_percent_of_the_mean_size": 11.8, "mean_absolute_difference_in_changes_between_members_as_percent_of_their_mean_size": 9.5}, "RPBE against r²SCAN+rVV10": {"on_each_member's_sign": {"agree": 2, "disagree": 0}, "on_each_pair's_order": {"agree": 1, "disagree": 0}, "mean_difference": 0.62, "mean_absolute_difference_as_percent_of_the_mean_size": 56.1, "mean_absolute_difference_in_changes_between_members_as_percent_of_their_mean_size": 34.9}}}, {"quantity": "the reaction energy, in eV", "methods_and_checks": ["Plane-wave PAW DFT on slabs in VASP 6.6.1, with no zero-point terms. A learned potential proposed the structures, r²SCAN+rVV10 converged them, and any other method is a single point on those. This sort of step missed our check against measurements. Against 4 measured apparent activation energies, of silanes with silica's OH and of water with Al–CH₃, with zero-point terms added, r²SCAN+rVV10 was off by 0.27 eV on average (31% of their mean size), and too low in 2. On the same structures the error was 0.26 eV (30%) in HSE06-D3(BJ), 0.28 eV (33%) in rev-vdW-DF2, 0.48 eV (56%) in RPBE. Of 5 differences over 0.3 eV between those cases, r²SCAN+rVV10 had the right sign in 3, and was off by 0.45 eV (55%) on average. One reference was measured in supercritical CO₂, and one is our slope through two measured rates. No barrier of a metal precursor, or on a nitride, was checked. As a rough test of energies, one molecule's ligand exchanges in r²SCAN+rVV10 released this share of a whole cycle's measured heat, which includes the film's condensation: 72% for Al₂O₃. These checks, and any counts of repeated searches, are from calculations in our DFT code, another code. On our DFT code's structures for 81 cases, VASP's barriers and energies differed from that code's by a mean 0.016 eV in r²SCAN+rVV10 (1.4% of their mean size), by 0.009 eV or less in HSE06-D3(BJ) and RPBE (under 1%), and by 0.031 eV in rev-vdW-DF2 (3%). In the 38 quickest of 64 cases that were repeated whole, r²SCAN+rVV10's values differed by a median 0.013 eV (1%). But three of those searches ended with another path or site, and had values up to fourfold, or 1.5 eV, apart. RPBE has no dispersion term, so can put a state that dispersion binds, as it does a large adsorbed molecule, far too high. The methods' agreement is therefore also counted without it."], "members": [{"member": "hydroxylated monoclinic HfO₂(-111), with 2.3 terminal OH and 2.3 bridging OH per nm²", "note": "Its own record lists a doubt.", "r²SCAN+rVV10": -1.68, "HSE06-D3(BJ)": -1.48, "rev-vdW-DF2": -1.53, "RPBE": -1.44}, {"member": "hydroxylated α-Al₂O₃(0001), with 15.3 bridging OH per nm²", "r²SCAN+rVV10": -1.16, "HSE06-D3(BJ)": -1.03, "rev-vdW-DF2": -1.13, "RPBE": -1.18}], "agreement": {"margin": 0.03, "all methods but RPBE": {"on_each_member's_sign": {"agree": 2, "disagree": 0}, "on_each_pair's_order": {"agree": 1, "disagree": 0}}, "all methods": {"on_each_member's_sign": {"agree": 2, "disagree": 0}, "on_each_pair's_order": {"agree": 1, "disagree": 0}}, "HSE06-D3(BJ) against r²SCAN+rVV10": {"on_each_member's_sign": {"agree": 2, "disagree": 0}, "on_each_pair's_order": {"agree": 1, "disagree": 0}, "mean_difference": 0.165, "mean_absolute_difference_as_percent_of_the_mean_size": 11.6, "mean_absolute_difference_in_changes_between_members_as_percent_of_their_mean_size": 13.5}, "rev-vdW-DF2 against r²SCAN+rVV10": {"on_each_member's_sign": {"agree": 2, "disagree": 0}, "on_each_pair's_order": {"agree": 1, "disagree": 0}, "mean_difference": 0.09, "mean_absolute_difference_as_percent_of_the_mean_size": 6.3, "mean_absolute_difference_in_changes_between_members_as_percent_of_their_mean_size": 23.1}, "RPBE against r²SCAN+rVV10": {"on_each_member's_sign": {"agree": 2, "disagree": 0}, "on_each_pair's_order": {"agree": 1, "disagree": 0}, "mean_difference": 0.11, "mean_absolute_difference_as_percent_of_the_mean_size": 9.2, "mean_absolute_difference_in_changes_between_members_as_percent_of_their_mean_size": 50.0}}}]}